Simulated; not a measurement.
{"formula": "TiN", "space_group": "Fm-3m", "property": "the optical frequencies, with the atoms that move in each", "method": {"name": "lattice dynamics at Γ, starting from the crystal as relaxed in BEEF-vdW", "program": "VASP 6.6.1", "run_in": "BEEF-vdW", "as_run": ["VASP calculated the vibrations at Γ from displacements in BEEF-vdW, for the relaxed crystal."], "in_general": "The harmonic frequencies at the zone centre of the primitive cell are calculated in the ground state's own method and magnetic order, for a metal or an insulator. They leave out the longitudinal shift, anharmonicity and the rest of the zone, so they can't show that a crystal is stable. Against 15 or more crystals' measurements, r²SCAN's and HSE06's highest frequency was typically 2 or 3% off, more if soft. Our DFT code gives the force constants, or VASP the forces on displaced atoms, from which our own scripts take them. The scripts impose the crystal's symmetry and the acoustic sum rule, and find the modes."}, "notes": ["VASP calculated the vibrations at Γ from displacements in BEEF-vdW, for the relaxed crystal."], "values": {"lowest_optical_vibration_at_Γ_in_cm⁻¹": 504, "highest_vibration_at_Γ_without_the_longitudinal_shift_in_cm⁻¹": 504}, "structure": {"cell": {"a": 4.251}, "sites": [["Ti", "4a", 0, 0, 0], ["N", "4b", 0.5, 0.5, 0.5]], "relaxed_in": "BEEF-vdW", "starting_structure": "a measured one from the Crystallography Open Database"}, "notes_on_the_results": {"notes": ["Optical vibrations at Γ in cm⁻¹: 504 (×3). Its kinetic energy is 77% N and 23% Ti.", "Each element's frequency in cm⁻¹, if one of its atoms moved in every primitive cell, all in step, with the other atoms held, as a root mean square over sites and directions: Ti 240 and N 443. That leaves out the forces between an atom and its own copies, the nearest 3.0 Å away, so an atom that moved alone could be far faster. The root mean square of all the frequencies at Γ, with the three acoustic ones as zero, is 356 cm⁻¹."]}, "run_times": {"this_calculation": ["VASP, BEEF-vdW forces in one displaced cell for Γ phonons, 2 runs (2 atoms, 22×22×22 k-mesh): 74 to 94 s each on 16 vCPUs."]}}